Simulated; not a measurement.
{"formula": "Li2CdGeS4", "space_group": "Pmn2_1", "property": "spin–orbit splittings at the band edges", "method": {"name": "r²SCAN with spin–orbit coupling", "program": "dft", "known_error": "In our tests on 11 semiconductors with no atom heavier than tellurium, r²SCAN's split-off energies were typically 5% under the measured ones (in Carrier and Wei, arXiv:cond-mat/0403409), while its gaps are usually too narrow, and its spin splittings have had only one test against measurement (Sakano et al., arXiv:1205.3005)."}, "notes": ["The bands, and so the gap, were made self-consistent with spin–orbit coupling, with no atom moved.", "The remaining notes are on the crystal's structure and ground state.", "The gap in r²SCAN is typically 20 to 30% too narrow, by our tests."], "structure": {"cell": {"a": 7.775, "b": 6.856, "c": 6.403}, "sites": [["Li", "4b", 0.2462, 0.1703, 0], ["Cd", "2a", 0, 0.3513, 0.4987], ["Ge", "2a", 0, 0.6738, 1.001], ["S", "2a", 0, 0.365, 0.8981], ["S", "2a", 0, 0.6926, 0.3473], ["S", "4b", 0.2289, 0.8319, 0.8797]], "relaxed_in": "r²SCAN", "starting_structure": "a measured one from the Crystallography Open Database"}, "values": {"r²SCAN_gap_without_the_coupling_eV": 2.83, "r²SCAN_gap_with_the_coupling_eV": 2.82, "valence_top_at": "Γ", "conduction_bottom_at": "Γ", "valence_spin_splitting_meV": 0, "valence_spin_splitting_coefficient_α_eV_Å": 0.05, "conduction_spin_splitting_meV": 0, "conduction_spin_splitting_coefficient_α_eV_Å": "under 0.05"}, "measured": ["Measured: band gap 3.1 eV.", "Measured: band gap 3.1 eV (powder, diffuse reflectance)."], "ground_state": {"method": "r²SCAN", "program": "dft", "energy_above_hull_meV_per_atom": 0, "magnetic_order": "none"}, "notes_on_the_results": {"notes": ["Without the coupling, neither edge is a threefold level that lies clear of the other bands, so no split-off energy is given.", "Spins at the valence edge: the band's two branches lie within 1 meV of each other. Near Γ they part by 2αk, with a linear coefficient α of 0.05 eV Å along [1 0 0], under 0.05 along [0 1 0], and next to nothing at right angles to both. The spins keep mostly to one axis, along [0 1 0]. Their component along it makes up 90% of their squared length, with each direction of k weighted by its splitting squared. Rashba's pattern makes up 21% of the spins' squared length, with the same weights.", "Spins at the conduction edge: the band's two branches lie within 1 meV of each other. Near Γ they have no splitting that is linear in k, or one with a coefficient under 0.05 eV Å."]}, "run_times": {"this_property": ["r²SCAN+SOC single point with band energies (16 atoms, 36 k-points, with a search for the band edges over many further k-points): 80 s on 16 vCPUs (Intel Xeon)."]}}